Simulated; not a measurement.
{"formula": "Zn3CrN4", "space_group": "Pmn2_1", "property": "Raman spectrum", "method": {"name": "harmonic modes at Γ, from force constants, Born charges and Raman tensors by perturbation theory in r²SCAN, with Placzek's formula for a powder's areas at 532 nm and 300 K, off resonance", "program": "The DFT code, with our own scripts for the modes, their symmetries and their areas", "known_error": "In our tests on 40 insulators, half of 110 measured Raman lines were met within 1.4%, and nine in ten within 7%; the line of largest area was the one that is measured strongest in 8 of 10 crystals (whose spectra we took from memory), and no efficiency was set against a measured one."}, "notes": ["Strongest means of largest area. Widths aren't calculated, and a narrow line may stand taller.", "Only a few kinds of bond are examined in naming a mode's motion, so it may also stretch others.", "Stability away from Γ wasn't calculated.", "The remaining notes are on the crystal's structure and ground state.", "The gap in r²SCAN is typically 20 to 30% too narrow, by our tests."], "caution": "Some of these results are doubtful; see the notes after them.", "values": {"lines_allowed_by_symmetry": 45, "strongest_line_cm-1": 840, "strongest_line_percent_of_area": 57, "strongest_line_efficiency_1e-9_per_cm_per_sr": 5200, "total_efficiency_1e-9_per_cm_per_sr": 9100, "lines": [{"frequency_cm-1": 108, "symmetry": "A2", "area_percent_of_strongest": "<1", "kinetic_energy_and_motion": "Zn 90%"}, {"frequency_cm-1": 116, "symmetry": "A1", "area_percent_of_strongest": "<1", "kinetic_energy_and_motion": "Zn 90%"}, {"frequency_cm-1": 121, "symmetry": "A2", "area_percent_of_strongest": "<1", "kinetic_energy_and_motion": "Zn 79%"}, {"frequency_cm-1": 138, "symmetry": "B2", "area_percent_of_strongest": 2, "kinetic_energy_and_motion": "Zn 94%"}, {"frequency_cm-1": 139, "symmetry": "B1", "area_percent_of_strongest": "<1", "kinetic_energy_and_motion": "Zn 92%"}, {"frequency_cm-1": 140, "symmetry": "A2", "area_percent_of_strongest": "<1", "kinetic_energy_and_motion": "Zn 92%"}, {"frequency_cm-1": 160, "symmetry": "A1", "area_percent_of_strongest": 1, "kinetic_energy_and_motion": "Zn 80%"}, {"frequency_cm-1": 160, "symmetry": "B1", "area_percent_of_strongest": "<1", "kinetic_energy_and_motion": "Zn 93%"}, {"frequency_cm-1": 172, "symmetry": "B2", "area_percent_of_strongest": "<1", "kinetic_energy_and_motion": "Zn 72%, Cr 19%"}, {"frequency_cm-1": 175, "symmetry": "A2", "area_percent_of_strongest": "<1", "kinetic_energy_and_motion": "Zn 97%"}, {"frequency_cm-1": 178, "symmetry": "B2", "area_percent_of_strongest": "<1", "kinetic_energy_and_motion": "Zn 93%"}, {"frequency_cm-1": 179, "symmetry": "A1", "area_percent_of_strongest": "<1", "kinetic_energy_and_motion": "Zn 93%"}, {"frequency_cm-1": 182, "symmetry": "B1", "area_percent_of_strongest": "<1", "kinetic_energy_and_motion": "Zn 93%"}, {"frequency_cm-1": 194, "symmetry": "A1", "area_percent_of_strongest": "<1", "kinetic_energy_and_motion": "Zn 95%"}, {"frequency_cm-1": 216, "symmetry": "B2", "area_percent_of_strongest": 1, "kinetic_energy_and_motion": "Zn 96%"}, {"frequency_cm-1": 259, "symmetry": "A1", "area_percent_of_strongest": "<1", "kinetic_energy_and_motion": "Cr 40%, Zn 36%, N 24%; shifts CrN₄ groups"}, {"frequency_cm-1": 265, "symmetry": "B1", "area_percent_of_strongest": "<1", "kinetic_energy_and_motion": "Zn 40%, Cr 36%, N 23%"}, {"frequency_cm-1": 265, "symmetry": "B2", "area_percent_of_strongest": "<1", "kinetic_energy_and_motion": "Cr 40%, Zn 37%, N 23%; shifts CrN₄ groups"}, {"frequency_cm-1": 288, "symmetry": "A2", "area_percent_of_strongest": "<1", "kinetic_energy_and_motion": "Cr 58%, N 24%, Zn 18%; shifts CrN₄ groups"}, {"frequency_cm-1": 293, "symmetry": "A1", "area_percent_of_strongest": "<1", "kinetic_energy_and_motion": "Cr 50%, Zn 26%, N 24%; shifts CrN₄ groups"}, {"frequency_cm-1": 294, "symmetry": "B2", "area_percent_of_strongest": "<1", "kinetic_energy_and_motion": "Cr 48%, Zn 29%, N 23%; shifts CrN₄ groups"}, {"frequency_cm-1": 421, "symmetry": "A2", "area_percent_of_strongest": "<1", "kinetic_energy_and_motion": "N 91%; turns CrN₄ groups"}, {"frequency_cm-1": 427, "symmetry": "A1", "area_percent_of_strongest": 2, "kinetic_energy_and_motion": "N 93%; turns CrN₄ groups"}, {"frequency_cm-1": 445, "symmetry": "A2", "area_percent_of_strongest": "<1", "kinetic_energy_and_motion": "N 92%; turns CrN₄ groups"}, {"frequency_cm-1": 446, "symmetry": "B2", "area_percent_of_strongest": "<1", "kinetic_energy_and_motion": "N 94%; turns CrN₄ groups"}, {"frequency_cm-1": 459, "symmetry": "B1", "area_percent_of_strongest": "<1", "kinetic_energy_and_motion": "N 92%; turns CrN₄ groups"}, {"frequency_cm-1": 485, "symmetry": "B1", "area_percent_of_strongest": "<1", "kinetic_energy_and_motion": "N 96%; turns CrN₄ groups"}, {"frequency_cm-1": 490, "symmetry": "B1", "area_percent_of_strongest": "<1", "kinetic_energy_and_motion": "N 92%; stretches Zn–N"}, {"frequency_cm-1": 493, "symmetry": "B2", "area_percent_of_strongest": 3, "kinetic_energy_and_motion": "N 88%; bends CrN₄ groups"}, {"frequency_cm-1": 496, "symmetry": "A1", "area_percent_of_strongest": 3, "kinetic_energy_and_motion": "N 87%; bends CrN₄ groups"}, {"frequency_cm-1": 513, "symmetry": "A2", "area_percent_of_strongest": 3, "kinetic_energy_and_motion": "N 95%; bends CrN₄ groups"}, {"frequency_cm-1": 523, "symmetry": "A1", "area_percent_of_strongest": "<1", "kinetic_energy_and_motion": "N 97%; bends CrN₄ groups"}, {"frequency_cm-1": 525, "symmetry": "B2", "area_percent_of_strongest": 4, "kinetic_energy_and_motion": "N 93%; bends CrN₄ groups"}, {"frequency_cm-1": 540, "symmetry": "A1", "area_percent_of_strongest": "<1", "kinetic_energy_and_motion": "N 95%; bends CrN₄ groups"}, {"frequency_cm-1": 543, "symmetry": "A2", "area_percent_of_strongest": 2, "kinetic_energy_and_motion": "N 95%; bends CrN₄ groups"}, {"frequency_cm-1": 553, "symmetry": "B1", "area_percent_of_strongest": 15, "kinetic_energy_and_motion": "N 95%; bends CrN₄ groups"}, {"frequency_cm-1": 556, "symmetry": "B2", "area_percent_of_strongest": 2, "kinetic_energy_and_motion": "N 94%; bends CrN₄ groups"}, {"frequency_cm-1": 685, "symmetry": "B1", "area_percent_of_strongest": "<1", "kinetic_energy_and_motion": "N 68%, Cr 32%; stretches Cr–N antisymmetrically"}, {"frequency_cm-1": 722, "symmetry": "A1", "area_percent_of_strongest": "<1", "kinetic_energy_and_motion": "N 70%, Cr 30%; stretches Cr–N antisymmetrically"}, {"frequency_cm-1": 737, "symmetry": "A1", "area_percent_of_strongest": 4, "kinetic_energy_and_motion": "N 72%, Cr 28%; stretches Cr–N antisymmetrically"}, {"frequency_cm-1": 747, "symmetry": "A2", "area_percent_of_strongest": 1, "kinetic_energy_and_motion": "N 73%, Cr 27%; stretches Cr–N antisymmetrically"}, {"frequency_cm-1": 764, "symmetry": "B2", "area_percent_of_strongest": "<1", "kinetic_energy_and_motion": "N 75%, Cr 25%; stretches Cr–N antisymmetrically"}, {"frequency_cm-1": 777, "symmetry": "B2", "area_percent_of_strongest": "<1", "kinetic_energy_and_motion": "N 74%, Cr 26%; stretches Cr–N antisymmetrically"}, {"frequency_cm-1": 833, "symmetry": "B2", "area_percent_of_strongest": 21, "kinetic_energy_and_motion": "N 99%; stretches Cr–N symmetrically"}, {"frequency_cm-1": 840, "symmetry": "A1", "area_percent_of_strongest": 100, "kinetic_energy_and_motion": "N 100%; stretches Cr–N symmetrically"}], "optical_modes_by_where_symmetry_allows_them": {"Raman": "10A2", "Raman and infrared": "13A1 + 9B1 + 13B2"}, "mean_electronic_permittivity": 8.75}, "structure": {"cell": {"a": 6.318, "b": 5.481, "c": 5.21}, "sites": [["Zn", "2a", 0, 0.1594, 0], ["Zn", "4b", 0.248, 0.3296, 0.4973], ["Cr", "2a", 0, 0.8273, 0.5013], ["N", "2a", 0, 0.1265, 0.6131], ["N", "2a", 0, 0.8252, 0.1707], ["N", "4b", 0.2284, 0.6779, 0.6124]], "relaxed_in": "r²SCAN", "starting_structure": "a calculated one from the Alexandria database"}, "ground_state": {"method": "r²SCAN", "program": "dft", "energy_above_hull_meV_per_atom": 0, "magnetic_order": "none"}, "notes_on_the_results": {"notes": ["In the vibration at 840 cm⁻¹, with the largest move of an atom taken as 0.1 Å, the first-order changes of length include +0.08 to +0.10 Å for Cr–N (1.72 to 1.76 Å long, and changing most at 1.72) and −0.05 to −0.03 Å for Zn–N (2.01 to 2.04 Å long, and changing most at 2.02).", "For the three strongest lines, the sites with at least 15% of the kinetic energy are: N3 (44%), N2 (31%) and N1 (25%) in the A1 line at 840 cm⁻¹; N3 (36%), N2 (35%) and N1 (28%) in the B2 line at 833 cm⁻¹; N3 (47%), N2 (29%) and N1 (19%) in the B1 line at 553 cm⁻¹. An element's sites are numbered in the structure's order.", "With a least direct gap of only 1.72 eV in r²SCAN, the Raman strengths are rough, and in our test a gap of 1.2 eV gave ZnO the wrong strongest line. They grow fast as a gap narrows, so any error in the gap shows in them, and a laser of 2.33 eV that is near the real gap, or above it, gives other strengths, by resonance.", "Polar modes are given at their transverse frequencies, with only the Raman area that is scattered within about 15 cm⁻¹ of those. Their longitudinal and oblique waves scatter at other frequencies, up to 864 cm⁻¹, and are left out of the lines, the total and the shares."]}, "run_times": {"this_property": ["r²SCAN DFPT Γ-point phonons, permittivity and Born charges with their ground state (16 atoms, 96 k-points, further k-points of its own for the field's response): 89 s on 16 vCPUs (Intel Xeon).", "r²SCAN DFPT Raman tensors and χ⁽²⁾ with their ground state (16 atoms, 100 k-points, 294-point k-mesh for the density and further k-points of its own for the field's response): 3.3 min on 16 vCPUs (Intel Xeon).", "Together these used 77 vCPU-minutes."]}}